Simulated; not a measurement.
{"formula": "Na2CrPuS4", "space_group": "P2/m", "property": "Bader charges", "method": {"name": "r²SCAN, with Bader's analysis of the density", "program": "our DFT code", "known_error": "In our tests on over 100 crystals, our DFT code's and VASP's mean charges of an element differed by 0.01 e in the median, and by about 0.3 e at most, in perchlorates, where our DFT code's match a calculation with all the electrons."}, "notes": ["Sites are numbered by element in the order of the structure's list, and are given only where an element's atoms differ by 0.05 e or more.", "A Bader charge is not an oxidation state: in a salt it's usually smaller, and in an alloy it also counts how the atoms share the space.", "Our own script averages the atoms' charges, and gives any maximum of the density on a bond between two like atoms of a non-metal or metalloid to those atoms.", "Electrons between the atoms, as in an electride, count as an atom's unless the density has a maximum there.", "The values leave out spin–orbit coupling.", "The remaining notes are on the crystal's structure and ground state.", "A partly filled 5f shell has several states in r²SCAN, and a calculation can end in one that is up to 0.1 eV per atom above the lowest, with another gap and another ranking of the magnetic orders.", "r²SCAN puts the filled 5f levels of plutonium too high and the empty ones too low, which can close a gap.", "r²SCAN can give a metal moments that are too large, or that the real one lacks, and can choose the wrong order."], "caution": "The crystal's structure or ground state is in some doubt; see the notes after the results.", "structure": {"cell": {"a": 6.523, "b": 3.822, "c": 7.017, "beta": 108.04}, "sites": [["Na", "1a", 0, 0, 0], ["Na", "1e", 0.5, 0.5, 0], ["Cr", "1f", 0, 0.5, 0.5], ["Pu", "1g", 0.5, 0, 0.5], ["S", "2m", 0.2121, 0, 0.7094], ["S", "2n", 0.2335, 0.5, 0.2705]], "relaxed_in": "r²SCAN", "starting_structure": "a calculated one from the Alexandria database"}, "values": {"mean_charges_e": {"Na": 0.86, "Cr": 1.41, "Pu": 1.8, "S": -1.23}, "charges_of_unlike_sites_e": {"S1": -1.2, "S2": -1.26}, "mean_basin_volumes_Å3": {"Na": 9.2, "Cr": 10.9, "Pu": 19.3, "S": 29.4}}, "ground_state": {"method": "r²SCAN", "program": "our DFT code", "energy_above_hull_meV_per_atom": 79, "magnetic_order": "antiferromagnetic"}, "notes_on_the_results": {"notes": ["The remaining notes are on the crystal's structure and ground state.", "The ground state's moments on plutonium are the spins alone, without the orbital moments that spin–orbit coupling brings. The real moments on plutonium, and their order, may be quite different, or they may vanish.", "Relaxing the crystal in its magnetic order failed or led to another order, so its structure is not its own minimum.", "The ground state's bands, in r²SCAN, touch or overlap only slightly, and that functional can close a real gap."]}, "run_times": {"this_property": ["Our DFT code, r²SCAN single point with Bader charges (16 atoms, 288 k-points, spin-polarised): 2.6 min on 16 vCPUs (Intel Xeon)."]}}